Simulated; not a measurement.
{"formula": "MnPaNSe2", "space_group": "P4/nmm", "property": "band gap", "method": {"name": "HSE06, without phonons or spin–orbit coupling", "program": "dft", "known_error": "In our tests HSE06 left no gap in two magnets that are measured to have one of about 1 eV or more."}, "notes": ["The calculation keeps the crystal's symmetry, so it could miss a gap that needs orbitals or charges to order, or atoms to pair.", "The remaining notes are on the crystal's structure and ground state.", "Few compounds of Pa have been made, so a missing competing phase is likelier than usual.", "DFT can miss strong correlation in the 5f bands of protactinium, so the real states at the Fermi level may be quite different.", "r²SCAN can give a metal moments that are too large, or that the real one lacks, and can choose the wrong order."], "values": {"band_gap_eV": 0.0}, "structure": {"origin_choice": 2, "cell": {"a": 3.823, "c": 13.249}, "sites": [["Mn", "2c", 0.25, 0.25, 0.4069], ["Pa", "2c", 0.25, 0.25, 0.9068], ["N", "2a", 0.75, 0.25, 0], ["Se", "2c", 0.25, 0.25, 0.2008], ["Se", "2c", 0.25, 0.25, 0.6055]], "relaxed_in": "r²SCAN", "starting_structure": "a calculated one from the Alexandria database"}, "ground_state": {"method": "r²SCAN", "program": "dft", "energy_above_hull_meV_per_atom": 30, "band_gap_eV": 0.0, "band_gap_with_spin_orbit_eV": 0.0, "magnetic_order": "antiferromagnetic"}, "notes_on_the_results": {"notes": ["The valence and conduction bands overlap, by at least 0.59 eV."]}, "run_times": {"this_property": ["HSE06 single point with band energies, 2 runs (20 atoms, 49 k-points, bands at 4 k-points, spin-polarised): 7.5 to 11 min each on 32 vCPUs (Intel Xeon).", "PBEsol+U single point, 3 runs (20 atoms, 16 k-points, spin-polarised): 30 to 34 s each on 4 vCPUs (Intel Xeon), summing to 97 s.", "PBEsol+U search for the lowest filling of the orbitals (20 atoms, 16 k-points, spin-polarised, light settings): 33 s on 4 vCPUs (Intel Xeon).", "Together these used 9.8 vCPU-hours."]}}